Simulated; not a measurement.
{"formula": "Sc4CoNi2Zn", "space_group": "R-3m", "property": "relaxed structure and formation energy", "method": {"name": "r²SCAN", "program": "dft", "known_error": "On magnetic metals in our tests, it missed measured formation enthalpies by 0.08 eV per atom and volumes by 2% on average. Its competing phases and elements may have used any of our builds. Put on one zero, their energies agreed within 0.13 meV per atom in nine of ten, but about one magnetic run in fifty ended in another state."}, "notes": ["A learned potential took the relaxation's first steps, and DFT finished it. No distortion of lower symmetry was looked for, except any that an order of spins or orbitals brings, so the crystal may be unstable against one.", "The hull is built from a list of measured and predicted phases of these elements, in the same method. Most of those were relaxed by a learned potential and then loosely by DFT, which in a few left the potential's cell as it was.", "In our tests the cohesive energies of 22 transition metals missed by 0.4 eV per atom on average, and a compound carries its elements' errors in proportion.", "The states at the Fermi level are averaged over about 0.1 eV.", "A label such as Sc1 counts that element's sites, in the structure's order.", "Our list of phases has no other structure of this formula, so none was compared.", "r²SCAN puts the magnetic metals Cr, Fe and Co too low in energy beside many of their compounds, so one that has been made can seem unstable, most of all where that element is among its competing phases. In our tests, the formation energies of CoSb, Co₂P, Zr₂Co, HfCo₂, FeGe, FeSi and Cr₃Si lay about 0.1 to 0.2 eV per atom above measured ones, but those of Pt's alloys with Cr or Fe (CrPt₃, FePt, FePt₃ and Fe₃Pt) lay about as far below.", "r²SCAN can give a metal moments that are too large, or that the real one lacks, and can choose the wrong order."], "structure": {"cell": {"a": 4.519, "c": 22.206}, "sites": [["Sc", "6c", 0, 0, 0.121], ["Sc", "6c", 0, 0, 0.3718], ["Co", "3a", 0, 0, 0], ["Ni", "6c", 0, 0, 0.2503], ["Zn", "3b", 0, 0, 0.5]], "relaxed_in": "r²SCAN", "before_relaxation": {"source": "a calculated one from the Alexandria database", "space_group": "R-3m", "cell": {"a": 4.527, "c": 22.245}, "sites": [["Sc", "6c", 0, 0, 0.1196], ["Sc", "6c", 0, 0, 0.3708], ["Co", "3a", 0, 0, 0], ["Ni", "6c", 0, 0, 0.2499], ["Zn", "3b", 0, 0, 0.5]]}}, "values": {"formation_energy_eV_per_atom": -0.396, "energy_above_hull_meV_per_atom": 25, "cohesive_energy_eV_per_atom": 4.35, "band_gap_eV": 0.0, "states_at_fermi_level_per_eV_per_atom": 0.55, "unenhanced_sommerfeld_coefficient_mJ_per_K2_per_mol_of_atoms": 1.3, "density_g_per_cm3": 5.35, "volume_Å3_per_atom": 16.36, "magnetic_order": "antiferromagnetic", "kind_of_order_is_decided_in_this_method": true, "net_moment_μB_per_formula_unit": 0.0, "dimensions_of_bonding": 3, "is_polar": false, "nearest_neighbours_Å": {"Sc–Co": 2.69, "Sc–Ni": 2.7, "Sc–Zn": 2.8}, "neighbours": {"Sc1": "1 Co at 2.69 Å, 4 Ni (3 at 2.74 and 1 at 2.87 Å), 3 Zn at 2.80 Å and 6 Sc (3 at 3.19 and 3 at 3.30 Å)", "Sc2": "4 Ni (1 at 2.70 and 3 at 2.79 Å), 3 Co at 2.74 Å, 1 Zn at 2.85 Å and 6 Sc (3 at 3.12 and 3 at 3.19 Å)", "Co": "8 Sc (2 at 2.69 and 6 at 2.74 Å) and 6 Ni at 3.19 Å", "Ni": "8 Sc at 2.70 to 2.87 Å, 3 Co at 3.19 Å and 3 Zn at 3.20 Å", "Zn": "8 Sc (6 at 2.80 and 2 at 2.85 Å) and 6 Ni at 3.20 Å"}, "lowest_mixture_of_other_formulas": [{"formula": "ScNi", "space_group": "Pm-3m", "share_of_atoms": 0.5, "formation_energy_eV_per_atom": -0.466, "structure_is_from": "the Materials Project"}, {"formula": "Sc2CoZn", "space_group": "P4/mmm", "share_of_atoms": 0.5, "formation_energy_eV_per_atom": -0.376, "structure_is_from": "Alexandria"}], "energy_above_that_mixture_meV_per_atom": 25}, "notes_on_the_results": {"notes": ["The formation energy is relative to hcp Sc (ferromagnetic in r²SCAN, unlike the real metal; the moments lower that metal by about 40 meV per Sc atom), ferromagnetic fcc Co (lower in r²SCAN than its usual form), ferromagnetic fcc Ni and hcp Zn."]}, "run_times": {"relaxation_and_ground_state": ["The learned potential PET-OMat, first guess at the structure, which DFT may not use (8 atoms): 12 s on 4 vCPUs (AMD EPYC).", "r²SCAN single point, 4 runs (8 atoms): from 6 s (64 k-points, spin-polarised) to 21 s (392 k-points, spin-polarised, light settings) on 4 vCPUs (AMD EPYC), summing to 54 s.", "r²SCAN single point, 5 runs (spin-polarised): from 11 s to 23 s (both of those: 16 atoms, 196 k-points, light settings) on 16 vCPUs (AMD EPYC), summing to 98 s.", "r²SCAN relaxation, 2 runs (spin-polarised): 13 s (8 atoms, 338 k-points, 5 steps) and 16 s (16 atoms, 128 k-points, 4 steps) on 16 vCPUs (AMD EPYC).", "r²SCAN single point with band energies (16 atoms, 432 k-points, bands at 104 k-points, spin-polarised): 39 s on 16 vCPUs (AMD EPYC).", "Together these used 49 vCPU-minutes."]}}